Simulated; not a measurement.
{"formula": "Tb3Tl5", "space_group": "Cmcm", "property": "surface energy and work function", "of": {"face": "(0 0 1)", "terminations": ["Tl, with 2 Tb at 0.41 Å beneath it as cut", "TbTl3, with Tl at 2.21 Å beneath it as cut"]}, "method": {"name": "r²SCAN on a slab", "program": "our DFT code", "known_error": "In our r²SCAN tests, work functions were 0.2 eV too low on average and up to 0.7 (37 faces of 16 crystals), and five elements' mean surface energies within 21% of measurement; compounds' are untested."}, "notes": ["The surface stress is rough: in our test on one face of a metal, it went from 0.8 to 1.9 N/m with the mesh and the thickness.", "The cut breaks 19.7 Tb–Tl (3.09 to 3.54 Å) and 7.4 Tl–Tl (3.12 to 3.29 Å) bonds per nm², for the two new faces together.", "The slab's two sides differ, so its energy and stress are their means, and any pair of numbers is in the order of the terminations.", "The slab is bare and stoichiometric. A learned potential (PET-OMat) chose its cut and starting positions, from which r²SCAN relaxed it, with its middle held. A reconstruction may have been missed, and no other thickness was tried.", "The values leave out spin–orbit coupling.", "The remaining notes are on the crystal's structure and ground state.", "Tb is calculated as trivalent, with its 4f electrons held in the core, so their moment and levels are left out. Its PAW file is pslibrary's, regenerated with an added f projector that was set by agreement with VASP.", "The ground state's values with spin–orbit coupling are our DFT code's without it, plus the changes that VASP finds in r²SCAN, since our DFT code can't add it with our PAW files that hold 4f electrons in the core."], "values": {"mean_surface_energy_J_per_m2": 0.86, "work_function_eV": [3.68, 3.73], "mean_tensile_surface_stress_averaged_over_directions_N_per_m": 1.4, "outer_atoms_move_out_from_slab_middle_A": [{"Tl": 0.02}, {"Tb": -0.01, "Tl": {"least": 0.12, "greatest": 0.57}}]}, "structure": {"cell": {"a": 10.028, "b": 8.118, "c": 10.469}, "sites": [["Tb", "4c", 0, 0.1184, 0.25], ["Tb", "8e", 0.2954, 0, 0], ["Tl", "4c", 0, 0.505, 0.25], ["Tl", "8f", 0, 0.1956, 0.5389], ["Tl", "8g", 0.22, 0.7928, 0.25]], "relaxed_in": "r²SCAN", "starting_structure": "a calculated one from the Materials Project", "slab": {"atoms": 16, "thickness_A": 10.5, "surface_cell": {"a": 6.45, "b": 6.45, "gamma": 102.0}}}, "ground_state": {"method": "r²SCAN", "program": "our DFT code", "energy_above_hull_meV_per_atom": 0, "magnetic_order_without_4f_moments": "none"}, "run_times": {"this_property": ["The learned potential PET-OMat, first guess at the structure, which DFT may not use (16 atoms): 7 s on 4 vCPUs (AMD EPYC).", "The learned potential PET-OMat, screening and relaxations of candidate slabs, 3 runs (at most 112 atoms): from 32 s (1 face) to 4.1 min (12 faces) on 16 vCPUs, summing to 6.0 min.", "Our DFT code, r²SCAN relaxation in a fixed cell, 5 runs (cell with vacuum, 6 steps): from 30 s (16 atoms, 36 k-points) to 2.2 min (32 atoms, 18 k-points) on 16 vCPUs (Intel Xeon), summing to 7.7 min.", "Our DFT code, r²SCAN single point, 8 runs: from 27 s (16 atoms, 567 k-points) to 2.2 min (32 atoms, 45 k-points, cell with vacuum) on 16 vCPUs, summing to 11 min.", "Together these used 6.6 vCPU-hours.", "These runs were for 5 cuts of its faces together."]}}